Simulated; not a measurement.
{"formula": "GdAu2Si2", "space_group": "I4/mmm", "property": "orbital make-up of the electronic states", "method": {"name": "r²SCAN, with Löwdin's projections of the states", "program": "our DFT code", "known_error": "In our tests on 61 crystals, our DFT code and VASP agreed within 0.05 eV on a centre and 1 point on a share nine times in ten, but another choice of orbitals often changes a share by 10 to 60% of itself, and typically moves a centre by 0.1 eV, or by 0.3 for an early metal's d and 0.7 for a metal's p."}, "notes": ["Our DFT code projects the states on free atoms' orbitals, made orthogonal by Löwdin's method, and our own script averages over energy, so counts and shares are approximate.", "A shell's centre is the mean energy of the middle 80% of its filled states, over all its element's atoms, and its marks are the means around their 10% and 90% points. Its count includes its share of the bonds, so a formally empty shell has one too.", "r²SCAN puts Gd's filled 4f states about 3 eV too high, and its empty ones too low.", "Energies are from the Fermi level, and states are counted down to −12 eV, or −17 for Gd 5d and Si 3p. A shell may have gaps between its marks, so its centre is a mean and needn't be a level. Weight in a distant band can pull a mark far out, and the centre too.", "Densities of states are of both spins, and are converged to about 5%, except beside narrow peaks and in dips. Those at the Fermi level are averaged over about 0.1 eV, so beside a steep edge they take in its tail.", "The rest of the states lies in shells that aren't named, such as most elements' outer s, or in no orbital, as between the atoms. Most metals' empty p shells aren't projected on, so their neighbours' counts and shares take in part of that weight.", "The d shell of Gd is wide enough to take in part of the neighbours' states, so its weight in the filled states and at the Fermi level can be too high.", "These states are calculated without spin–orbit coupling, which would split Au 5d and Gd 4f.", "The remaining notes are on the crystal's structure and ground state.", "r²SCAN can choose the wrong magnetic order in a metal."], "values": {"filled_shells": {"Gd 5d": {"electrons_per_atom": 2.2, "centre_eV": -3.1, "lower_mark_eV": -8.6, "upper_mark_eV": -0.5}, "Gd 4f": {"electrons_per_atom": 7.1, "centre_eV": -5.89, "lower_mark_eV": -6.0, "upper_mark_eV": -5.7}, "Au 5d": {"electrons_per_atom": 9.6, "centre_eV": -5.83, "lower_mark_eV": -7.5, "upper_mark_eV": -3.7}, "Si 3p": {"electrons_per_atom": 3.1, "centre_eV": -4.3, "lower_mark_eV": -8.0, "upper_mark_eV": -1.1}}, "states_at_the_fermi_level_per_eV_per_atom": 0.23, "mean_states_per_eV_per_atom_in_ranges_from_the_fermi_level": {"−1.5 to 0 eV": 0.32, "−0.3 to 0 eV": 0.26, "0 to 0.3 eV": 0.21, "0 to 1.5 eV": 1.11}, "shares_at_the_fermi_level_percent": {"Si 3p": 36, "Gd 5d": 30, "Au 5d": 12, "Gd 4f": 6, "the rest": 16}, "states_at_the_fermi_level_per_eV_per_atom_of_its_element": {"Gd 5d": 0.35, "Gd 4f": 0.066, "Au 5d": 0.072, "Si 3p": 0.21}}, "structure": {"cell": {"a": 4.263, "c": 10.2}, "sites": [["Gd", "2a", 0, 0, 0], ["Au", "4d", 0, 0.5, 0.25], ["Si", "4e", 0, 0, 0.3872]], "relaxed_in": "r²SCAN", "starting_structure": "a measured one from the Crystallography Open Database"}, "ground_state": {"method": "r²SCAN", "program": "our DFT code", "energy_above_hull_meV_per_atom": 0, "magnetic_order": "antiferromagnetic"}, "notes_on_the_results": {"notes": ["Within 1.5 eV of the Fermi level the density of states, per eV and atom and averaged over about 0.1 eV, is highest (5.01) at +1.20 eV. It stays above half of that from +1.07 to +1.33 eV. Within 1.5 eV of the Fermi level it is lowest (0.21) at +0.20 eV."]}, "run_times": {"this_property": ["Our DFT code, r²SCAN single point with density of states (10 atoms, 9×9×9 k-mesh, 17×17×17 k-mesh for the density of states, spin-polarised): 4.1 min on 16 vCPUs (AMD EPYC)."]}}